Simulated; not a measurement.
{"step": "SiH2I2* → SiHI2* + H*", "face": "hexagonal MoSi₂(10-11)", "about": "Part of a network of reactions for the thermal atomic layer deposition of MoSi2 on itself. The slab was cut from the crystal at rev-vdW-DF2's lattice (a = 4.612, c = 6.600 Å), and is 6.8 Å thick, with its lowest 45% of atoms held and Si outermost. In rev-vdW-DF2 it had the lowest surface energy, by only 0.7%, of 24 endings of 6 low-index faces that aren't polar, each in its smallest cell, at chemical potentials midway between those of the film's equilibria with its two neighbouring solids. In rev-vdW-DF2's tests of this slab with Cl, CO and an adatom, a finer k-mesh than the energies' moved an energy of adsorption by up to 0.02 eV (1.5%), a wider cell (where the site was the same) by 0.02 eV (1.3%), and more held layers by 0.03 eV (2.0%), where the percentages are of those energies' mean size. The solid MoSi2 of a cycle's reactions is the usual form, against which this one's static energy is +0.028 eV an atom in rev-vdW-DF2. The film is taken to be this form of the crystal, though it may grow in another, or be amorphous.", "method": "Plane-wave PAW DFT in our DFT code. rev-vdW-DF2 made the structures and vibrations, from starts that learned potentials proposed, and r²SCAN+rVV10, optB88-vdW and RPBE are single points on those structures. optB88-vdW is close kin to rev-vdW-DF2, so their agreement shows little, and RPBE has no dispersion, so it binds large fragments too weakly. A star marks what is adsorbed. Each fragment is alone in its cell on a clean face, where a film that grows is crowded and rough. Energies are electronic, with no zero-point energy unless they say so. The slab is Mo18Si42, with its lowest 27 atoms held, in a cell of 1.07 nm² by 25 Å, with a dipole correction. Its k-mesh is 2×2 shifted for structures and 3×3 for energies, which are extrapolated from a Gaussian smearing of 0.2 eV. Each energy had a search for lower electronic states. rev-vdW-DF2's also tested for a magnet, and the other methods have spin only where it found one. Wavenumbers are with the slab held still, so by the reduced mass the stretch of a bond to one of its atoms is too low, by up to about half where that atom is much the lighter. Reactants and products are each at their lowest found, and apart, from runs that aren't among those timed here. For a metal complex that any cycle doses, a whole silane, H2, O2, O3 and N2O, that is only among the forms in which it lands from the gas. Free molecules and solids were relaxed in rev-vdW-DF2 too, in cells and meshes of their own, and each method has one cutoff for them and the slab. Atoms count as bonded within 1.22 times the sum of their covalent radii plus 0.1 Å, and hollows of different stacking aren't told apart.", "search": "The learned potential PET-MAD began 18 scans and 40 guesses with the bonds half made, and refined the lowest, which it also tried at 24 other places. Another learned potential climbed from 32 copies of the lowest tops. DFT tried 3 of the lowest paths, and a lower one may exist. Moves between sites and conformers are taken to be faster than the step. One calculator jumped between all these structures, which is the likely cause of any warning on its trajectory's energy.", "known_errors": ["Against 15 barriers of small molecules on Ru, Rh, Ir and NiAl, derived from measurements (three are those of functionals that match molecular beams, one of them RPBE), the mean absolute error was 0.41 eV (46% of the mean size) in rev-vdW-DF2, 0.50 (55%) in r²SCAN+rVV10, 0.35 (39%) in optB88-vdW and 0.16 (18%) in RPBE. On average rev-vdW-DF2 put the 7 from the gas 0.56 eV (77%) too low, the 5 splittings on the surface 0.29 eV (31%) too low and the 3 recombinations 0.28 eV (22%) too high. In rev-vdW-DF2, 29 differences between them of over 0.2 eV (0.87 on average) were 58% off, and 86% had the right sign. So rev-vdW-DF2 missed our pass mark (0.2 eV and 25%, with differences under 50% off and 85% right in sign). RPBE met it. Trends between faces are barely tested. No measured case had a halogen, a precursor or a large ligand, or was on Mo or a silicide.", "A random 162 steps were searched again on PET-MAD alone, about three times as hard and from another seed. In rev-vdW-DF2 its top was over 0.1 eV lower (about 14% of a typical barrier) in 24, and that much higher in 11. Only 10 of the lower ones were converged saddles that lead to the products, and those were at most 0.5 eV lower.", "As a test of the program alone, VASP made r²SCAN+rVV10 single points on the same structures for 1099 steps of smaller fragments without spin. Its barriers differed from our DFT code's by a mean 0.004 eV (0.6% of their mean size), and by at most 0.03."], "outcome": "The top is a saddle that was converged on DFT's forces, with a negative curvature along its mode. DFT relaxations from its two sides gave the structures before and after it. Those could stop at 0.05 eV/Å, so either may be a shelf and no true minimum. The saddle's mode hardly changes the reacting Si–H distance, so it's mainly another motion, such as a turn, a slide or an approach to the slab.", "top_above_the_reactants_eV": {"rev-vdW-DF2": 0.18, "r²SCAN+rVV10": 0.21, "optB88-vdW": 0.22, "RPBE": 0.31, "range": "0.13 eV, 57% of their mean size (0.04 eV without RPBE)"}, "top_above_the_free_molecule_eV": {"rev-vdW-DF2": -0.46, "r²SCAN+rVV10": -0.42, "optB88-vdW": -0.51, "RPBE": 0.55, "range": "1.06 eV, 219% of their mean size (0.09 eV without RPBE)", "signs": "differ, but only by RPBE's"}, "reaction_energy_eV": {"rev-vdW-DF2": -1.22, "r²SCAN+rVV10": -1.42, "optB88-vdW": -1.01, "RPBE": -0.73, "range": "0.69 eV, 63% of their mean size (0.41 eV without RPBE)", "signs": "agree"}, "rates": {"about": "By transition-state theory, at kT/h over the highest in free energy of the top and the two sides, with no tunnelling, diffusion or count of equivalent paths. Where two fragments meet, a constant is per site, and is to be multiplied by both coverages. The adsorbate's atoms vibrate harmonically on a rigid slab, with imaginary modes and those under 50 cm⁻¹ raised to that, which understates the entropy of what is loosely bound.", "°C": [200, 300, 400], "forward": {"rev-vdW-DF2_zero_point_change_to_the_top_eV": -0.04, "rev-vdW-DF2_prefactor_over_the_top_at_300_°C_per_s": "1.2e+12", "log10_rate_constant_per_s": {"rev-vdW-DF2": [10.5, 10.8, 11.0], "r²SCAN+rVV10": [10.3, 10.6, 10.8], "optB88-vdW": [10.1, 10.4, 10.7], "RPBE": [9.2, 9.7, 10.1], "range": [1.3, 1.1, 0.9], "range_without_RPBE": [0.4, 0.4, 0.3]}}, "backward": {"rev-vdW-DF2_zero_point_change_to_the_top_eV": 0.01, "rev-vdW-DF2_prefactor_over_the_top_at_300_°C_per_s": "9.5e+12", "log10_rate_constant_per_s": {"rev-vdW-DF2": [-2.0, 0.6, 2.5], "r²SCAN+rVV10": [-4.5, -1.4, 0.8], "optB88-vdW": [-0.3, 2.0, 3.7], "RPBE": [1.8, 3.8, 5.2], "range": [6.3, 5.2, 4.4], "range_without_RPBE": [4.2, 3.4, 2.9]}}, "from_the_gas": {"about": "Of an ideal gas that is trapped at every collision, and then either leaves or takes this step, on 15 sites a nm².", "collisions_per_site_and_s_at_10_Pa": [4800.0, 4400.0, 4000.0], "log10_chance_per_collision": {"rev-vdW-DF2": [-0.3, -0.8, -1.2], "r²SCAN+rVV10": [-0.5, -1.1, -1.5], "optB88-vdW": [-0.1, -0.5, -0.9], "RPBE": [-10.8, -9.6, -8.7], "range": [10.7, 9.1, 7.8], "range_without_RPBE": [0.4, 0.6, 0.6]}}}, "in_rev-vdW-DF2": {"apart": {"SiH2I2*": "no bond to the slab", "H*": "H to 1 Mo and 1 Si", "SiHI2*": "Si to 1 Mo and 2 Si; I to 1 Mo and 1 Si"}, "along_the_path": {"before": {"eV_against_the_top_on_the_structures_mesh": -0.16, "parting_Si2–H4_Å": 1.49, "bonded": "no bond to the slab"}, "top": {"eV_against_the_top_on_the_structures_mesh": 0.0, "parting_Si2–H4_Å": 1.52, "bonded": "H to 1 Mo"}, "after": {"eV_against_the_top_on_the_structures_mesh": -1.12, "parting_Si2–H4_Å": 2.29, "bonded": "I to 1 Si (×2); Si to 1 Mo and 1 Si; H to 2 Mo"}}, "at_the_top": {"bonds_to_the_slab_Å": {"H4–Mo(s)": [2.08]}, "own_bonds_Å": {"I1–Si2": 2.46, "Si2–H3": 1.49, "Si2–H4": 1.52, "Si2–I5": 2.47}, "bader_charge_e": -0.02, "bader_charges_e": {"I1": -0.47, "Si2": 2.14, "H3": -0.61, "H4": -0.63, "I5": -0.45}, "work_function_eV": {"clean": 5.07, "with_it": 4.73}, "d_band_centre_of_the_bonded_atoms_when_clean_eV": -0.1, "largest_move_of_a_slab_atom_Å": 0.21, "wavenumbers_cm-1": "14i 15 20 31 50 70 103 292 363 485 567 666 739 1861 2173", "structure_Å": "I1 0.00 0.00 3.12; Si2 0.67 2.23 2.32; H3 -0.22 3.28 2.89; H4 0.61 2.13 0.80; I5 3.04 2.71 2.82; Mo(s) 0.37 2.79 -1.15"}}, "notes": ["SiH2I2* is taken as it lands from the gas, with no full bond from its Si to the slab. A form with one may be much lower, and may be the one in which it lands on another face.", "Past the top further bonds part, to give SiHI* + H* + I*, so the path doesn't end at the equation's products, and any backward rate follows only from detailed balance.", "In RPBE the reactant lies above the free molecule at this structure, so that method's rates here mean little."], "doubts": ["Some of these results are doubtful; see the notes after them."], "notes_on_the_results": {"doubts": ["SiHI2* moves an atom of the slab by 0.89 Å, so it doesn't simply lie on the face as that was cut."]}, "run_times": ["a search for a fragment's poses with the learned potential PET-MAD (65 atoms): 357 s on 16 vCPUs (Intel Xeon).", "a search for a step's saddles with the learned potential PET-MAD (65 atoms): 942 s on 16 vCPUs (Intel Xeon).", "rev-vdW-DF2 search for a saddle and its ends in our DFT code, with the learned potential PET-MAD choosing the steps, 2 runs (65 atoms): 507 to 876 s each on 16 vCPUs (AMD EPYC, Intel Xeon).", "rev-vdW-DF2 relaxation of a slab in our DFT code (60 atoms): 35 s on 16 vCPUs (Intel Xeon).", "rev-vdW-DF2 single point on a slab in our DFT code, with a search for lower electronic states, 3 runs (60 to 65 atoms): 21 to 478 s each on 16 vCPUs (AMD EPYC, Intel Xeon).", "r²SCAN+rVV10 single point on a slab in our DFT code, with a search for lower electronic states, 2 runs (60 to 65 atoms): 74 to 94 s each on 16 vCPUs (AMD EPYC, Intel Xeon).", "optB88-vdW single point on a slab in our DFT code, with a search for lower electronic states, 2 runs (60 to 65 atoms): 38 to 63 s each on 16 vCPUs (Intel Xeon).", "RPBE single point on a slab in our DFT code, with a search for lower electronic states, 2 runs (60 to 65 atoms): 26 to 33 s each on 16 vCPUs (AMD EPYC, Intel Xeon).", "searches for saddles and their ends with a learned potential, and not DFT (65 atoms): 40 s on one shared H100.", "rev-vdW-DF2 force constants of an adsorbate by finite differences in our DFT code (65 atoms): 385 s on 16 vCPUs (Intel Xeon)."]}